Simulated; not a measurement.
{"formula": "SrCN2", "space_group": "R-3m", "property": "the gap in a hybrid whose share of exact exchange follows the crystal's screening", "method": {"name": "a dielectric-dependent hybrid, starting from the crystal as relaxed in r²SCAN", "program": "dft", "run_in": "DD-r²SCANH with spin–orbit coupling", "in_general": "DD-r²SCANH is r²SCAN with a share 1/ε∞ of exact exchange at every range. Elements beyond Ni bring spin–orbit coupling, except beside some lanthanides. Zero-point motion, narrowing wide gaps by up to 1 eV, is omitted. Allowing for both, over 39 solids (Riemelmoser et al., 2026, Nat. Commun. 17, 8323) its mean error was 0.1 eV for gaps under 4.5 eV and 0.4 above. HSE06 rivals it only below 2 eV. The DFT code gives the permittivity and the levels, and our own scripts find the band edges among them.", "caveats": ["This hybrid has no fitted number, but its authors chose r²SCAN as its base by agreement with measured band gaps, and this crystal may have been among those compared."]}, "notes": ["The DFT code calculated the crystal as relaxed in r²SCAN, with no atom moved, in the dielectric-dependent hybrid DD-r²SCANH, which here is r²SCAN with 33.2% exact exchange at every range."], "caution": "Some of these results are doubtful; see the notes after them.", "values": {"band_gap_by_DD-r²SCANH_in_eV": 5.78, "excess_of_the_least_direct_gap_over_the_band_gap_by_DD-r²SCANH_in_eV": 1.01, "electronic_permittivity_by_r²SCAN": 3.02}, "structure": {"cell": {"a": 3.973, "c": 15.095}, "sites": [["Sr", "3a", 0, 0, 0], ["C", "3b", 0, 0, 0.5], ["N", "6c", 0, 0, 0.4185]], "relaxed_in": "r²SCAN", "starting_structure": "a measured one from the Crystallography Open Database"}, "notes_on_the_results": {"notes": ["That share is the inverse of the electronic permittivity, which by perturbation theory in r²SCAN is 3.02, the mean of the principal values 2.53, 2.53 and 4.00. One share is a rough description of screening that differs so much by direction.", "Band gap in DD-r²SCANH, with spin–orbit coupling: 5.78 eV, indirect, from the zone-boundary point k = (0, 0, 1.5) to Γ. The least direct gap is 6.79 eV, at a point near k = (0, 0, 1). Without the coupling the band gap is 5.79 eV. Here k is in the reciprocal axes of the conventional cell."]}, "run_times": {"this_calculation": ["r²SCAN DFPT permittivity and Born charges with their ground state (4 atoms, 196 k-points, further k-points of its own for the field's response): 9 s on 4 vCPUs (AMD EPYC).", "r²SCAN-based global hybrid single point with band energies (4 atoms, 108 k-points, bands at 3 k-points): 7 s on 16 vCPUs (AMD EPYC).", "r²SCAN+SOC single point with band energies (4 atoms, 108 k-points, with a search for the band edges over many further k-points): 4 s on 4 vCPUs (AMD EPYC).", "r²SCAN-based global hybrid+SOC single point with band energies (4 atoms, 108 k-points, bands at 2 k-points): 45 s on 16 vCPUs (Intel Xeon).", "Together these used 15 vCPU-minutes."]}}